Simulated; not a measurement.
{"material": "amorphous Ta₄₀Zr₄₀Ge₂₀ oxide", "family": "optical oxide films and glasses", "design": {"base": "Zr", "second": "Ta", "second_percent": 40, "third": "Ge", "third_percent": 20, "fourth": null, "fourth_percent": 0}, "nominal_atomic_percent": {"Ge": 6.25, "O": 68.75, "Ta": 12.5, "Zr": 12.5}, "method": "One cell of this glass, which learned potentials quenched from the melt and DFT then relaxed. One cell's values scatter about the glass's. Springs kept the hot anions from pairing. So fast a quench leaves more disorder than a real glass has, and the composition may really crystallise or unmix. VASP then calculated the cells in r²SCAN+rVV10 at one k-point, without spin. A learned potential proposes how the ions follow a strain or a field, and directions in which it slides are pinned. That can leave one cell's modulus a fifth too high. The moduli are Voigt's averages, an upper bound. Neighbours are counted within 1.32 times the cation's usual distance to its three nearest anions, and their means are over the cations. The mean bond length averages each kind of bond's median. The formation energy is from the elements' crystals and molecules, with no correction. The electrons' responses are plain r²SCAN's. The spectrum is of independent electrons on a finer mesh, with the empty bands raised by HSE06's shift. Tauc's line is fitted where α is 30,000 to 200,000 per cm, and no gap is given where it ends well below the cells' lowest transitions. The index is at 633 nm, from ε∞ in a finite field, with that spectrum's dispersion.", "check_against_measurements": {"summary": "Against measurements on dense films and bulk glasses of oxides and oxynitrides, this method's mean error, and its root-mean-square error in a change, were: density 1% low and 5% (45 cases); Young's modulus 18% low and 21% (29 cases); index 1% high and 3% (34 cases); dielectric constant κ 3% low and 37% (76 cases); Tauc gap 13% low and 23% (31 cases, and 1 with no value). Over amorphous materials of all sorts, they were 1% high and 2% for 50 bond lengths, and 1% high and 13% for 53 coordination numbers. No formation energy or thermal conductivity was compared.", "properties": {"density": {"bar": "met", "least_change_taken_as_resolved": "12%"}, "Young's modulus": {"bar": "missed, with an error in a change of 21% (23% among films), against a bar of 11% and 64% for predicting no change", "least_change_taken_as_resolved": "26%"}, "refractive index": {"bar": "missed, with an error in a change of 4.1% among films, against a bar of 3.5% and 19% for predicting no change", "least_change_taken_as_resolved": "7%"}, "dielectric constant κ": {"bar": "missed, with an error in a change of 37% (45% among films), against a bar of 15% and 90% for predicting no change", "least_change_taken_as_resolved": "57%"}, "Tauc gap": {"bar": "missed, with an error in a change of 23%, against a bar of 9% and 39% for predicting no change", "least_change_taken_as_resolved": "26%"}, "mean bond length": {"bar": "missed, with an error in a change of 2.7% among films, against a bar of 2% and 22% for predicting no change", "least_change_taken_as_resolved": "4%"}, "mean coordination number": {"bar": "missed, with an error in a change of 13% (15% among films), against a bar of 10% and 69% for predicting no change", "least_change_taken_as_resolved": "17%"}}}, "known_limit": "In the comparison with measurements, five of nine films with much La or Zr had a calculated κ of 1.6 to 1.8 times the measured one, though two of LaLuO₃ had a third too little. So a rise in κ that comes from adding either may not be real.", "atoms_in_the_cell": {"Ge": 6, "O": 66, "Ta": 12, "Zr": 12}, "density_g_per_cm3": 6.358, "youngs_modulus_gpa": 93.969, "mean_coordination": 5.833, "mean_bond_length_angstrom": 2.018, "formation_energy_ev_per_atom": -3.022, "static_dielectric_constant": 18.132, "refractive_index": 2.083, "tauc_gap_ev": 4.905, "bulk_modulus_gpa": 86.845, "shear_modulus_gpa": 35.603, "electronic_dielectric_constant": 4.186, "hse06_gap_between_levels_at_gamma_ev": 4.807, "failures": [], "structure_from_the_learned_potential": {"cubic_cell_side_angstrom": 10.897, "positions_angstrom": {"Ge": [[7.792, 4.246, 0.833], [9.645, 1.848, 10.625], [8.516, 7.067, 5.655], [5.888, 0.405, 7.016], [4.785, 9.522, 1.029], [5.891, 7.353, 3.895]], "O": [[0.112, 4.711, 5.683], [10.29, 10.893, 7.209], [10.585, 4.871, 1.959], [0.796, 2.353, 7.82], [10.732, 2.63, 3.209], [8.76, 0.254, 4.585], [3.626, 6.072, 9.942], [8.306, 10.552, 1.786], [8.611, 5.691, 4.536], [5.178, 10.401, 2.501], [6.441, 4.104, 10.659], [9.183, 7.996, 2.561], [7.335, 8.775, 8.081], [1.454, 8.954, 5.062], [9.124, 2.862, 7.262], [8.627, 6.338, 7.226], [2.932, 1.194, 8.122], [4.251, 7.932, 4.266], [3.638, 8.243, 1.268], [4.003, 10.851, 0.1], [0.019, 10.891, 3.231], [7.397, 4.36, 2.501], [8.493, 2.775, 4.74], [2.17, 3.294, 3.945], [0.085, 1.573, 5.526], [3.837, 4.736, 6.103], [0.62, 6.863, 3.793], [2.251, 6.77, 6.159], [6.107, 9.104, 10.837], [2.392, 0.854, 5.354], [3.86, 2.905, 10.241], [4.366, 4.752, 1.558], [10.607, 3.154, 9.995], [6.946, 4.621, 6.339], [6.66, 6.775, 9.577], [5.052, 10.272, 8.15], [7.03, 1.627, 2.928], [2.662, 5.672, 3.542], [8.842, 0.735, 9.621], [10.329, 5.517, 9.025], [6.342, 7.889, 2.32], [1.121, 8.861, 2.067], [8.787, 8.629, 10.317], [5.586, 2.077, 7.435], [10.43, 0.937, 0.982], [7.013, 7.862, 5.168], [8.794, 5.462, 0.081], [10.149, 8.344, 8.268], [4.728, 7.199, 7.611], [4.324, 2.305, 2.786], [4.803, 4.624, 8.419], [1.718, 4.295, 0.077], [0.581, 6.84, 0.19], [5.591, 3.155, 4.779], [1.647, 9.481, 10.334], [1.905, 7.217, 8.487], [5.48, 0.312, 5.319], [1.711, 0.942, 10.299], [8.571, 2.651, 0.892], [2.283, 0.844, 2.393], [9.912, 8.142, 5.56], [1.949, 4.5, 8.188], [1.809, 9.913, 7.691], [5.694, 5.596, 4.028], [3.835, 8.726, 9.507], [7.681, 0.319, 7.135]], "Ta": [[2.439, 7.407, 4.41], [3.072, 10.554, 9.378], [0.015, 5.097, 0.141], [3.232, 5.882, 7.802], [5.442, 1.053, 3.532], [5.36, 3.816, 6.781], [1.296, 1.544, 3.828], [4.6, 4.516, 10.642], [7.38, 4.254, 4.407], [1.358, 0.776, 6.926], [9.112, 1.316, 6.103], [5.683, 8.22, 8.884]], "Zr": [[9.066, 1.215, 2.795], [2.383, 7.632, 10.695], [10.624, 4.144, 7.511], [4.109, 4.188, 3.526], [7.904, 8.768, 1.269], [8.711, 6.869, 9.154], [8.907, 9.962, 8.556], [1.168, 10.645, 1.197], [10.63, 8.774, 3.569], [0.821, 8.241, 7.047], [1.941, 2.795, 9.57], [0.637, 4.746, 3.747]]}}, "structure_relaxed_by_dft": {"cubic_cell_side_angstrom": 10.751, "positions_angstrom": {"Ge": [[7.748, 4.047, 0.756], [9.767, 1.748, 10.535], [8.34, 6.848, 5.598], [5.689, 0.3, 6.832], [4.74, 9.072, 1.186], [5.709, 7.302, 3.9]], "O": [[0.1, 4.577, 5.655], [10.125, 10.626, 7.116], [10.408, 4.838, 1.97], [0.663, 2.226, 7.944], [10.623, 2.661, 3.255], [8.885, 10.716, 4.484], [3.82, 6.215, 9.515], [8.317, 10.452, 1.659], [8.481, 5.522, 4.415], [5.137, 10.189, 2.49], [6.586, 3.746, 10.274], [9.035, 7.966, 2.663], [7.145, 8.392, 8.096], [1.267, 9.06, 5.158], [8.964, 2.694, 7.183], [8.504, 6.028, 7.124], [2.906, 1.25, 8.146], [4.103, 7.931, 4.206], [3.482, 7.858, 1.261], [3.802, 10.459, 0.382], [0.215, 0.106, 3.2], [7.218, 4.177, 2.385], [8.343, 2.537, 4.643], [2.239, 3.371, 3.732], [0.105, 1.535, 5.53], [3.651, 4.683, 5.802], [0.397, 6.849, 3.937], [2.142, 6.823, 5.938], [5.964, 8.802, 10.675], [2.493, 1.149, 5.486], [3.915, 3.163, 10.088], [4.615, 5.058, 1.255], [10.676, 3.189, 10.106], [6.784, 4.437, 6.153], [6.362, 6.336, 9.473], [4.928, 10.065, 8.066], [6.929, 1.456, 2.907], [2.538, 5.805, 3.245], [8.944, 0.684, 9.488], [10.129, 5.424, 8.965], [6.11, 7.844, 2.279], [1.425, 8.755, 2.609], [8.59, 8.428, 10.218], [5.436, 1.984, 7.247], [10.551, 0.867, 1.05], [6.883, 7.738, 5.138], [8.596, 5.468, 0.165], [9.905, 8.136, 8.204], [4.619, 7.144, 7.246], [4.431, 2.515, 2.312], [4.695, 4.57, 8.068], [1.813, 4.843, 10.669], [0.347, 7.034, 0.295], [5.405, 3.073, 4.514], [1.569, 9.338, 10.38], [1.771, 7.04, 8.341], [5.321, 0.288, 5.127], [1.886, 1.065, 10.384], [8.632, 2.528, 0.933], [2.616, 0.778, 2.74], [9.614, 8.065, 5.623], [1.914, 4.387, 7.968], [1.767, 9.802, 7.781], [5.626, 5.534, 3.919], [3.659, 8.589, 9.383], [7.502, 0.157, 7.001]], "Ta": [[2.219, 7.604, 3.985], [2.999, 10.43, 9.378], [10.733, 5.235, 0.186], [3.11, 5.862, 7.4], [5.219, 1.115, 3.327], [5.138, 3.666, 6.484], [1.384, 1.636, 3.917], [4.923, 4.711, 10.208], [7.257, 4.076, 4.274], [1.348, 0.778, 6.948], [8.965, 1.171, 6.045], [5.402, 7.91, 8.783]], "Zr": [[9.041, 1.209, 2.768], [2.286, 7.325, 10.45], [10.443, 4.057, 7.456], [4.074, 4.313, 3.123], [7.809, 8.658, 1.293], [8.448, 6.685, 9.041], [8.707, 9.73, 8.489], [1.519, 10.512, 1.369], [10.255, 8.94, 3.826], [0.748, 8.157, 6.953], [2.042, 2.932, 9.505], [0.622, 4.809, 3.725]]}}, "run_times": ["melt and quench on the learned potential PET-MAD-S 1.6, 6 runs (96 atoms): 7,185 to 11,052 s each on 4 vCPUs (AMD EPYC).", "r²SCAN+rVV10 relaxation in VASP, 6 runs (96 atoms): 787 to 2,056 s each on 16 vCPUs (AMD EPYC, Intel Xeon).", "r²SCAN response to a field in VASP, 4 runs (96 atoms): 1,198 to 2,795 s each on 16 vCPUs (AMD EPYC, Intel Xeon).", "r²SCAN+rVV10 force constants in VASP, 4 runs (96 atoms): 597 to 1,099 s each on 16 vCPUs (AMD EPYC, Intel Xeon).", "r²SCAN+rVV10 elastic constants in VASP, 6 runs (96 atoms): 1,312 to 2,563 s each on 16 vCPUs (AMD EPYC, Intel Xeon).", "HSE06 levels in VASP, 4 runs (96 atoms): 140 to 295 s each on 16 vCPUs (AMD EPYC).", "r²SCAN optical spectrum in VASP, 4 runs (96 atoms): 374 to 1,160 s each on 16 vCPUs (AMD EPYC, Intel Xeon)."]}